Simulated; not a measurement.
{"formula": "YPd2Au3", "space_group": "Imm2", "property": "relaxed structure and formation energy", "method": {"name": "r²SCAN", "program": "dft", "known_error": "On alloys and other crystals with few anions or none in our tests, it missed measured formation enthalpies by 0.05 eV per atom and volumes by 1.5% on average. Its competing phases and elements may have used one too. Put on one zero, their energies agreed within 0.13 meV per atom in nine of ten, but about one magnetic run in fifty ended in another state."}, "notes": ["A learned potential took the relaxation's first steps, and DFT finished it. No distortion of lower symmetry was looked for, except any that an order of spins or orbitals brings, so the crystal may be unstable against one.", "The values with spin–orbit coupling rest on a further run, with no atom moved. All the others leave it out.", "The hull is built from a list of measured and predicted phases of these elements, in the same method. Most of those were relaxed by a learned potential and then loosely by DFT, which in a few left the potential's cell as it was.", "In our tests the cohesive energies of 22 transition metals missed by 0.4 eV per atom on average, and a compound carries its elements' errors in proportion.", "The states at the Fermi level are averaged over about 0.1 eV.", "A label such as Au1 counts that element's sites, in the structure's order.", "The formation energy is relative to hcp Y (ferromagnetic in r²SCAN, unlike the real metal; the moments lower it by about 40 meV per atom), fcc Pd (ferromagnetic in r²SCAN, unlike the real metal; the moments lower it by about 10 meV per atom) and fcc Au.", "Our list of phases has no other structure of this formula, so none was compared."], "structure": {"cell": {"a": 5.382, "b": 5.426, "c": 7.566}, "sites": [["Y", "2a", 0, 0, 0], ["Pd", "4d", 0, 0.2493, 0.3713], ["Au", "2b", 0, 0.5, 0.742], ["Au", "4c", 0.2496, 0, 0.6204]], "relaxed_in": "r²SCAN", "before_relaxation": {"source": "a guess, made by putting other elements into another crystal's structure, and relaxing or resizing it with learned potentials", "space_group": "Imm2", "cell": {"a": 5.406, "b": 5.44, "c": 7.588}, "sites": [["Y", "2a", 0, 0, 0], ["Pd", "4d", 0, 0.2495, 0.3717], ["Au", "2b", 0, 0.5, 0.7426], ["Au", "4c", 0.2499, 0, 0.6213]]}}, "values": {"formation_energy_eV_per_atom": -0.63, "energy_above_hull_meV_per_atom": 0, "cohesive_energy_eV_per_atom": 4.39, "band_gap_eV": 0.0, "states_at_fermi_level_per_eV_per_atom": 0.21, "unenhanced_sommerfeld_coefficient_mJ_per_K2_per_mol_of_atoms": 0.5, "density_g_per_cm3": 13.42, "volume_Å3_per_atom": 18.41, "magnetic_order": "none", "formation_energy_with_spin_orbit_eV_per_atom": -0.634, "band_gap_with_spin_orbit_eV": 0.0, "states_at_fermi_level_with_spin_orbit_per_eV_per_atom": 0.22, "dimensions_of_bonding": 3, "is_polar": true, "nearest_neighbours_Å": {"Pd–Au": 2.68, "Y–Pd": 3.12}, "neighbours": {"Y": "6 Pd (2 at 3.12 and 4 at 3.17 Å) and 10 Au at 3.16 to 3.34 Å", "Pd": "7 Au (4 at 2.68 to 2.70 and 3 at 3.12 to 3.17 Å), 2 Pd at 2.71 and 2.72 Å and 3 Y (1 at 3.12 and 2 at 3.17 Å) [icosahedron]", "Au1": "6 Pd (2 at 3.12 and 4 at 3.17 Å), 6 Au at 3.16 Å and 4 Y (2 at 3.25 and 2 at 3.34 Å)", "Au2": "4 Pd (2 at 2.68 and 2 at 2.70 Å), 5 Au (1 at 2.69, 1 at 2.70 and 3 at 3.16 Å) and 3 Y (2 at 3.16 and 1 at 3.17 Å) [icosahedron]"}, "lowest_mixture_of_other_formulas": [{"formula": "YPd3Au2", "space_group": "Cmmm", "share_of_atoms": 0.633, "formation_energy_eV_per_atom": -0.648, "structure_is_from": "Alexandria"}, {"formula": "YAu4", "space_group": "I4/m", "share_of_atoms": 0.306, "formation_energy_eV_per_atom": -0.62, "structure_is_by_analogy": true}, {"formula": "Pd3Au8", "space_group": "C2/m", "share_of_atoms": 0.061, "formation_energy_eV_per_atom": -0.099, "structure_is_from": "Alexandria"}], "energy_above_that_mixture_meV_per_atom": -24}, "notes_on_the_results": {"notes": ["The relaxed crystal is itself among the listed phases, one built by analogy with a form of CePt₂Au₃.", "No lower state came from starting with parallel spins.", "Its electrons could fill whole bands, but these overlap the next by at least 1.15 eV."]}, "run_times": {"relaxation_and_ground_state": ["The learned potential PET-MAD, first guess at the structure, which DFT may not use (6 atoms): 10 s on 4 vCPUs (AMD EPYC).", "r²SCAN single point, 5 runs (6 atoms): from 13 s (300 k-points, light settings) to 27 s (9×9×9 k-mesh) on 4 vCPUs (AMD EPYC), summing to 1.7 min.", "r²SCAN relaxation (6 atoms, 7×7×7 k-mesh, 5 steps): 23 s on 4 vCPUs (AMD EPYC).", "r²SCAN single point with band energies (6 atoms, 432 k-points, bands at 280 k-points): 19 s on 16 vCPUs (AMD EPYC).", "r²SCAN single point with density of states (6 atoms, 6×6×6 k-mesh, 12×12×12 k-mesh for the density of states): 42 s on 4 vCPUs (AMD EPYC).", "r²SCAN+SOC single point with density of states (6 atoms, 6×6×6 k-mesh, 12×12×12 k-mesh for the density of states): 38 s on 16 vCPUs (AMD EPYC).", "Together these used 27 vCPU-minutes."]}}